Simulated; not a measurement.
{"formula": "Mg3TaPd12", "space_group": "P4/mmm", "property": "orbital make-up of the electronic states", "method": {"name": "r²SCAN, with Löwdin's projections of the states", "program": "our DFT code", "known_error": "In our tests on 61 crystals, our DFT code and VASP agreed within 0.05 eV on a centre and 1 point on a share nine times in ten, but another choice of orbitals often changes a share by 10 to 60% of itself, and typically moves a centre by 0.1 eV, or by 0.3 for an early metal's d and 0.7 for a metal's p."}, "notes": ["Our DFT code projects the states on free atoms' orbitals, made orthogonal by Löwdin's method, and our own script averages over energy, so counts and shares are approximate.", "A shell's centre is the mean energy of the middle 80% of its filled states, over all its element's atoms, and its marks are the means around their 10% and 90% points. Its count includes its share of the bonds, so a formally empty shell has one too.", "Energies are from the Fermi level, and states are counted down to −12 eV, or −17 for Ta 5d. A shell may have gaps between its marks, so its centre is a mean and needn't be a level. Weight in a distant band can pull a mark far out, and the centre too.", "Densities of states are of both spins, and are converged to about 5%, except beside narrow peaks and in dips. Those at the Fermi level are averaged over about 0.1 eV, so beside a steep edge they take in its tail.", "The rest of the states lies in shells that aren't named, such as most elements' outer s, or in no orbital, as between the atoms. Most metals' empty p shells aren't projected on, so their neighbours' counts and shares take in part of that weight.", "These states are calculated without spin–orbit coupling, which would split Ta 5d."], "values": {"filled_shells": {"Ta 5d": {"electrons_per_atom": 3.6, "centre_eV": -3.4, "lower_mark_eV": -5.4, "upper_mark_eV": -0.6}, "Pd 4d": {"electrons_per_atom": 9.4, "centre_eV": -2.73, "lower_mark_eV": -4.6, "upper_mark_eV": -0.9}}, "states_at_the_fermi_level_per_eV_per_atom": 0.82, "mean_states_per_eV_per_atom_in_ranges_from_the_fermi_level": {"−1.5 to 0 eV": 1.17, "−0.3 to 0 eV": 0.94, "0 to 0.3 eV": 0.51, "0 to 1.5 eV": 0.3}, "shares_at_the_fermi_level_percent": {"Pd 4d": 70, "Ta 5d": 6, "the rest": 24}, "states_at_the_fermi_level_per_eV_per_atom_of_its_element": {"Ta 5d": 0.74, "Pd 4d": 0.77}}, "structure": {"cell": {"a": 3.929, "c": 15.761}, "sites": [["Mg", "1a", 0, 0, 0], ["Mg", "2g", 0, 0, 0.2484], ["Ta", "1b", 0, 0, 0.5], ["Pd", "1c", 0.5, 0.5, 0], ["Pd", "1d", 0.5, 0.5, 0.5], ["Pd", "2h", 0.5, 0.5, 0.252], ["Pd", "4i", 0, 0.5, 0.125], ["Pd", "4i", 0, 0.5, 0.3792]], "relaxed_in": "r²SCAN", "starting_structure": "a calculated one from the Alexandria database"}, "ground_state": {"method": "r²SCAN", "program": "our DFT code", "energy_above_hull_meV_per_atom": 19, "magnetic_order": "none"}, "notes_on_the_results": {"notes": ["Within 1.5 eV of the Fermi level the density of states, per eV and atom and averaged over about 0.1 eV, is highest (2.03) at the lower end of that range. Within 1.5 eV of the Fermi level it is lowest (0.15) at +0.75 eV."]}, "run_times": {"this_property": ["Our DFT code, r²SCAN single point with density of states (16 atoms, 243 k-points, 1,445-point k-mesh for the density of states): 69 s on 16 vCPUs (Intel Xeon)."]}}